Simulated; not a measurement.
{"material": "ZrO2 with Y on 3.12% of the cation sites and F on 1.56% of the anion sites, stress-free", "wanted": "its permittivity, stiffness and piezoelectric constants", "series": ["Fluorite oxides with 1 Y on cation sites and 1 F on anion sites, in a cell of 32 formula units, stress-free: the host changes", "ZrO2 with 1 X on cation sites and 1 F on anion sites, in a cell of 32 formula units, stress-free: the element X changes", "ZrO2 with 1 Y on cation sites and 1 X on anion sites, in a cell of 32 formula units, stress-free: the element X changes", "ZrO2 with n Y on cation sites and n F on anion sites, in a cell of 32 formula units, stress-free: the number n changes"], "method": "Plane-wave PAW DFT in our DFT code, at 0 K, in a neutral periodic cell of 32 formula units, Zr31YO63F, with a smooth cutoff centred at 570 eV (510 in HSE06). Structures were searched with the learned potential PET-MAD, and relaxed on the forces of r²SCAN+rVV10. The cations are in one fixed quasi-random arrangement. Vacancies and guest anions are on the lowest sites that a search of each stress-free phase found. The search for the tetragonal phase leans against forms in which Hf and Zr lose their eighth bond, so such a form can lie lower. The cell's edges are relaxed and its angles held, but for the monoclinic one. Values in r²SCAN, PBEsol, LDA and HSE06 are each relaxed again in that functional, on its own lattice. Gaps are between the last filled and the first empty level on four k-points that include Γ, after a search for lower electronic states. Optical permittivities and Born charges are by perturbation theory, on k-points that our DFT code refines. The ions' harmonic response, the stiffness and the Berry phases are by finite differences on the k-point (¼, ¼, ¼), and in HSE06 on those four points.", "definitions": "Permittivities are relative and at fixed strain, stiffnesses are at fixed field, and piezoelectric constants are the proper ones. All are those of one domain, with no part from moving walls, hopping defects or a change of phase. Axes 1, 2 and 3 are x, y and z, which lie along or near each cell's a, b and c. In the polar phase a is the long axis, and c points along the polarisation as counted from the fluorite structure. The tetragonal phase has a cell like the fluorite's, and its fourfold axis is that of its largest shift, which is usually a. d33f is along c, with the plane across it clamped. A mean is a third of the trace. The effective polar frequency is that at which one vibration with all the Born charges' strength would give the ions' part of the permittivity. The shifts are means along axis 3, for a field or a strain along it, and linearity is tested only there. Coordinations are Hoppe's effective ones.", "known_errors": ["Mean errors of r²SCAN+rVV10 against measurements at room temperature, with marks that were set beforehand: monoclinic and polar fluorites' static permittivity, 17% on 4 values (mark 25%); bulk yttria-stabilised zirconia's static permittivity, 21% on 4 values (mark 20%) and 44% on 1 change with doping, which misses; doped tetragonal and cubic films' static permittivity, 41% on 6 values (mark 25%), which misses; yttria-stabilised zirconia's optical permittivity, 9% on 1 value (mark 10%).", "For HfO2 and its alloys alone, the sizes were off by these amounts: static permittivity −31 to +145% (8 values).", "For ZrO2 and its alloys alone, the sizes were off by these amounts: static permittivity −11 to +27% (6 values); optical permittivity +9% (1 value).", "Laboratories differ by up to about half on these permittivities. Stiffnesses, piezoelectric constants, strained films and uncompensated vacancies weren't checked against measurements.", "Against denser k-meshes, in one or two doped cells, the semilocal permittivities, stiffnesses and e33 moved by 0.2% at most, and the shears' e by under 2%, but the one k-point splits tetragonal HfO2's two equal principal values by up to 6%.", "In 16 polar cells VASP, along our DFT code's patterns of shifts, differed on average by 2.9% in the ions' part of ε33, 3.7% in e33 and 0.6% in C33.", "In 3 doped hafnias, the standard deviation between two or three quasi-random arrangements was 0 to 2% in the monoclinic phase's mean static permittivity, 1 to 5% in the polar one's, 18 to 39% in the tetragonal one's and 7 to 43% in e33.", "In 5 doped zirconias, the standard deviation between two or three quasi-random arrangements was 0 to 1% in the monoclinic phase's mean static permittivity, 1 to 10% in the polar one's, 2 to 7% in the tetragonal one's and 3 to 32% in e33."], "phases": {"polar orthorhombic (Pca2₁)": {"mean_static_permittivity": {"r²SCAN+rVV10": 24.7, "r²SCAN": 25.5, "PBEsol": 26.0, "LDA": 24.2, "HSE06": 24.5}, "static_permittivity_11_22_33": {"r²SCAN+rVV10": [21.1, 26.5, 26.6], "r²SCAN": [21.6, 27.6, 27.4], "PBEsol": [22.4, 28.4, 27.3], "LDA": [21.0, 26.3, 25.4], "HSE06": [20.8, 26.4, 26.4]}, "mean_optical_permittivity": {"r²SCAN+rVV10": 5.0, "r²SCAN": 4.97, "PBEsol": 5.45, "LDA": 5.43, "HSE06": 4.63}, "e33_C_per_m2": {"r²SCAN+rVV10": -1.61, "r²SCAN": -1.43, "PBEsol": -1.5, "LDA": -1.72, "HSE06": -1.36}, "e31_C_per_m2": {"r²SCAN+rVV10": -1.62, "r²SCAN": -1.88, "PBEsol": -1.52, "LDA": -1.16, "HSE06": -1.96}, "e32_C_per_m2": {"r²SCAN+rVV10": -1.86, "r²SCAN": -1.85, "PBEsol": -1.75, "LDA": -1.67, "HSE06": -1.75}, "e15_C_per_m2": {"r²SCAN+rVV10": -0.25, "r²SCAN": -0.3, "PBEsol": -0.26, "LDA": -0.18, "HSE06": -0.32}, "e24_C_per_m2": {"r²SCAN+rVV10": 0.72, "r²SCAN": 0.72, "PBEsol": 0.76, "LDA": 0.76, "HSE06": 0.63}, "d33_pm_per_V": {"r²SCAN+rVV10": -2.6, "r²SCAN": -1.8, "PBEsol": -2.4, "LDA": -3.4, "HSE06": -1.6}, "d31_pm_per_V": {"r²SCAN+rVV10": -2.4, "r²SCAN": -3.7, "PBEsol": -2.3, "LDA": -0.6, "HSE06": -4.2}, "d32_pm_per_V": {"r²SCAN+rVV10": -3.1, "r²SCAN": -2.9, "PBEsol": -3.0, "LDA": -2.9, "HSE06": -2.5}, "d15_pm_per_V": {"r²SCAN+rVV10": -2.9, "r²SCAN": -3.7, "PBEsol": -3.1, "LDA": -2.0, "HSE06": -4.0}, "d24_pm_per_V": {"r²SCAN+rVV10": 8.3, "r²SCAN": 8.5, "PBEsol": 9.5, "LDA": 8.9, "HSE06": 7.2}, "d33f_pm_per_V": {"r²SCAN+rVV10": -4.35, "r²SCAN": -3.82, "PBEsol": -4.17, "LDA": -4.64, "HSE06": -3.46}, "C11_C22_C33_GPa": {"r²SCAN+rVV10": [371, 383, 371], "r²SCAN": [349, 382, 376], "PBEsol": [360, 371, 360], "LDA": [397, 389, 371], "HSE06": [347, 398, 392]}, "C23_C13_C12_GPa": {"r²SCAN+rVV10": [126, 110, 146], "r²SCAN": [126, 102, 135], "PBEsol": [125, 111, 144], "LDA": [133, 128, 165], "HSE06": [130, 100, 133]}, "C44_C55_C66_GPa": {"r²SCAN+rVV10": [87, 88, 123], "r²SCAN": [85, 82, 118], "PBEsol": [81, 82, 117], "LDA": [86, 91, 127], "HSE06": [88, 81, 119]}, "Hill_bulk_and_shear_moduli_GPa": {"r²SCAN+rVV10": [209, 107], "r²SCAN": [203, 104], "PBEsol": [205, 102], "LDA": [223, 108], "HSE06": [206, 107]}, "gap_eV": {"r²SCAN+rVV10": 4.41, "r²SCAN": 4.41, "PBEsol": 3.88, "LDA": 3.91, "HSE06": 5.58}, "lattice_constants_A": {"r²SCAN+rVV10": [5.278, 5.07, 5.095], "r²SCAN": [5.294, 5.081, 5.11], "PBEsol": [5.264, 5.06, 5.083], "LDA": [5.22, 5.025, 5.043], "HSE06": [5.276, 5.066, 5.096]}, "what_explains_them_in_r²SCAN+rVV10": {"volume_per_cation_site_A3": 34.09, "density_g_per_cm3": 6.004, "by_element": {"Y": {"coordination": 6.9, "bond_A": 2.25, "bader_charge_e": 2.26, "mean_born_charge_e": 4.01, "shift_against_O_pm_per_MV_per_cm": 0.99, "shift_against_O_pm_per_percent_of_strain": -1.82}, "Zr": {"coordination": 6.7, "bond_A": 2.147, "bader_charge_e": 2.69, "mean_born_charge_e": 5.36, "shift_against_O_pm_per_MV_per_cm": 0.88, "shift_against_O_pm_per_percent_of_strain": -1.15}, "O": {"coordination": 3.4, "bond_A": 2.147, "bader_charge_e": -1.35, "mean_born_charge_e": -2.68}, "F": {"coordination": 3.0, "bond_A": 2.218, "bader_charge_e": -0.82, "mean_born_charge_e": -1.56, "shift_against_O_pm_per_MV_per_cm": -0.67, "shift_against_O_pm_per_percent_of_strain": 1.91}}, "largest_shear_stress_that_the_held_shape_leaves_GPa": 0.4, "anions'_mean_polar_shift_A": 0.287, "vacancies'_and_guest_anions'_sites": [{"what": "F", "bonded_sites": ["Y", "Zr", "Zr"], "nearest_dopant_A": 2.0}], "effective_polar_frequency_per_cm": 305, "ions'_part_of_the_permittivity_33": {"linear": 21.6, "between fields of ±1 MV/cm": 21.6}, "with_the_ions_clamped": {"e33_C_per_m2": 0.64, "C33_GPa": 417}, "ions'_part_of_e33_C_per_m2": {"linear": -2.25, "between strains of ±0.5%": -2.25}}, "second_code": {"method": "VASP 6.6.1, in r²SCAN+rVV10 at 600 eV on a shifted 2×2×2 k-mesh, from its own forces, stresses and Berry phases at our DFT code's structure, with the ions free only along our DFT code's patterns of shifts", "ions'_part_of_the_permittivity_33": {"our DFT code": 21.65, "VASP": 21.6}, "e33_C_per_m2": {"our DFT code": -1.61, "VASP": -1.65}, "C33_GPa": {"our DFT code": 371, "VASP": 370}}}, "tetragonal (P4₂/nmc)": {"mean_static_permittivity": {"r²SCAN+rVV10": 48.5, "r²SCAN": 57.3, "PBEsol": 51.7, "LDA": 39.6, "HSE06": 54.0}, "static_permittivity's_principal_values": {"r²SCAN+rVV10": [18.4, 61.5, 65.4], "r²SCAN": [18.3, 73.7, 79.9], "PBEsol": [19.8, 65.2, 70.1], "LDA": [20.4, 48.2, 50.2], "HSE06": [18.6, 69.1, 74.4]}, "mean_optical_permittivity": {"r²SCAN+rVV10": 5.04, "r²SCAN": 5.01, "PBEsol": 5.51, "LDA": 5.52, "HSE06": 4.68}, "Hill_bulk_and_shear_moduli_GPa": {"r²SCAN+rVV10": [190, 76]}, "gap_eV": {"r²SCAN+rVV10": 4.58, "r²SCAN": 4.59, "PBEsol": 4.0, "LDA": 3.95, "HSE06": 5.73}, "lattice_constants_A": {"r²SCAN+rVV10": [5.208, 5.092, 5.092], "r²SCAN": [5.234, 5.103, 5.103], "PBEsol": [5.186, 5.079, 5.079], "LDA": [5.118, 5.041, 5.04], "HSE06": [5.21, 5.085, 5.085]}, "share_of_Hf_and_Zr_with_eight_bonds_of_those_that_vacancies_allow": {"r²SCAN+rVV10": 1.0, "r²SCAN": 1.0, "PBEsol": 1.0, "LDA": 1.0, "HSE06": 1.0}, "what_explains_them_in_r²SCAN+rVV10": {"volume_per_cation_site_A3": 33.75, "density_g_per_cm3": 6.063, "by_element": {"Y": {"coordination": 7.5, "bond_A": 2.278, "bader_charge_e": 2.27, "mean_born_charge_e": 4.02, "shift_against_O_pm_per_MV_per_cm": 1.68}, "Zr": {"coordination": 6.6, "bond_A": 2.155, "bader_charge_e": 2.7, "mean_born_charge_e": 5.43, "shift_against_O_pm_per_MV_per_cm": 2.33}, "O": {"coordination": 3.3, "bond_A": 2.157, "bader_charge_e": -1.35, "mean_born_charge_e": -2.71}, "F": {"coordination": 3.4, "bond_A": 2.273, "bader_charge_e": -0.83, "mean_born_charge_e": -1.63, "shift_against_O_pm_per_MV_per_cm": -2.05}}, "anions'_mean_tetragonal_shift_along_a_b_c_A": [0.26, 0.02, 0.02], "vacancies'_and_guest_anions'_sites": [{"what": "F", "bonded_sites": ["Y", "Zr", "Zr", "Zr"], "nearest_dopant_A": 2.1}], "effective_polar_frequency_per_cm": 207, "ions'_part_of_the_permittivity_33": {"linear": 58.3, "between fields of ±1 MV/cm": 58.1}}}, "monoclinic (P2₁/c)": {"mean_static_permittivity": {"r²SCAN+rVV10": 19.5, "r²SCAN": 19.9, "PBEsol": 20.4, "LDA": 19.2, "HSE06": 19.1}, "static_permittivity's_principal_values": {"r²SCAN+rVV10": [16.0, 20.6, 22.0], "r²SCAN": [16.5, 20.8, 22.3], "PBEsol": [16.8, 21.3, 23.0], "LDA": [15.8, 20.1, 21.8], "HSE06": [16.1, 19.8, 21.3]}, "mean_optical_permittivity": {"r²SCAN+rVV10": 4.83, "r²SCAN": 4.79, "PBEsol": 5.24, "LDA": 5.23, "HSE06": 4.46}, "Hill_bulk_and_shear_moduli_GPa": {"r²SCAN+rVV10": [170, 91]}, "gap_eV": {"r²SCAN+rVV10": 4.18, "r²SCAN": 4.19, "PBEsol": 3.63, "LDA": 3.64, "HSE06": 5.34}, "lattice_constants_A": {"r²SCAN+rVV10": [5.306, 5.144, 5.233], "r²SCAN": [5.345, 5.168, 5.226], "PBEsol": [5.307, 5.141, 5.215], "LDA": [5.251, 5.098, 5.185], "HSE06": [5.334, 5.163, 5.202]}, "what_explains_them_in_r²SCAN+rVV10": {"angles_deg": [90.0, 90.0, 99.1], "volume_per_cation_site_A3": 35.26, "density_g_per_cm3": 5.805, "by_element": {"Y": {"coordination": 6.9, "bond_A": 2.244, "bader_charge_e": 2.25, "mean_born_charge_e": 3.96, "shift_against_O_pm_per_MV_per_cm": 0.46}, "Zr": {"coordination": 6.7, "bond_A": 2.143, "bader_charge_e": 2.68, "mean_born_charge_e": 5.29, "shift_against_O_pm_per_MV_per_cm": 0.57}, "O": {"coordination": 3.4, "bond_A": 2.145, "bader_charge_e": -1.34, "mean_born_charge_e": -2.64}, "F": {"coordination": 2.9, "bond_A": 2.203, "bader_charge_e": -0.81, "mean_born_charge_e": -1.54, "shift_against_O_pm_per_MV_per_cm": -0.03}}, "largest_shear_stress_that_the_held_shape_leaves_GPa": 0.4, "vacancies'_and_guest_anions'_sites": [{"what": "F", "bonded_sites": ["Y", "Zr", "Zr"], "nearest_dopant_A": 2.0}], "effective_polar_frequency_per_cm": 347, "ions'_part_of_the_permittivity_33": {"linear": 15.6, "between fields of ±1 MV/cm": 15.6}}}}, "changes": {"from": "ZrO2, stress-free", "the polar phase's mean static permittivity": {"r²SCAN+rVV10": -0.3, "r²SCAN": -0.3, "PBEsol": -0.4, "LDA": -0.3, "HSE06": -0.3, "methods_agree_on_the_sign": "yes"}, "the polar phase's e33, in C/m²": {"r²SCAN+rVV10": 0.05, "r²SCAN": 0.05, "PBEsol": 0.06, "LDA": 0.06, "HSE06": 0.05, "methods_agree_on_the_sign": "yes"}, "the polar phase's d33 with its plane clamped, in pm/V": {"r²SCAN+rVV10": 0.08, "r²SCAN": 0.08, "PBEsol": 0.12, "LDA": 0.12, "HSE06": 0.1, "methods_agree_on_the_sign": "yes"}, "the tetragonal phase's mean static permittivity": {"r²SCAN+rVV10": -0.2, "r²SCAN": 0.5, "PBEsol": 0.2, "LDA": -0.6, "HSE06": 1.7, "methods_agree_on_the_sign": "no"}, "the monoclinic phase's mean static permittivity": {"r²SCAN+rVV10": -0.3, "r²SCAN": -0.2, "PBEsol": -0.2, "LDA": -0.3, "HSE06": -0.1, "methods_agree_on_the_sign": "too close to tell"}}, "r²SCAN+rVV10_structure_of_the_polar_phase": {"cell_A": [[10.556, 0.0, 0.0], [0.0, 10.14, 0.0], [0.0, 0.0, 10.19]], "fractional_positions": {"Y": "0.9833 0.9852 0.9953", "Zr": "0.9841 0.9915 0.5001; 0.0151 0.7564 0.7486; 0.0146 0.7589 0.2500; 0.9852 0.4908 0.9997; 0.9831 0.4930 0.5027; 0.0152 0.2580 0.7485; 0.0128 0.2655 0.2601; 0.7649 0.9907 0.7480; 0.7654 0.9915 0.2497; 0.7340 0.7585 0.0011; 0.7348 0.7588 0.4996; 0.7649 0.4903 0.7514; 0.7652 0.4929 0.2489; 0.7338 0.2571 0.0006; 0.7329 0.2576 0.5000; 0.4840 0.9913 0.9999; 0.4838 0.9909 0.5004; 0.5158 0.7577 0.7501; 0.5152 0.7598 0.2505; 0.4871 0.4934 0.9995; 0.4848 0.4917 0.4998; 0.5160 0.2572 0.7496; 0.5155 0.2582 0.2503; 0.2643 0.9892 0.7513; 0.2647 0.9910 0.2511; 0.2350 0.7575 0.9998; 0.2344 0.7587 0.4996; 0.2654 0.4919 0.7484; 0.2660 0.4930 0.2498; 0.2428 0.2639 0.9975; 0.2357 0.2579 0.4995", "O": "0.8626 0.8503 0.8697; 0.8841 0.8553 0.6229; 0.8663 0.8577 0.3755; 0.8763 0.8469 0.1283; 0.9344 0.5866 0.8180; 0.8161 0.5906 0.5706; 0.9333 0.5899 0.3204; 0.8150 0.5863 0.0665; 0.8659 0.3537 0.8755; 0.8831 0.3556 0.6246; 0.8656 0.3568 0.3760; 0.8875 0.3557 0.1263; 0.9295 0.0909 0.8060; 0.8137 0.0880 0.5637; 0.9351 0.0913 0.3167; 0.8126 0.0939 0.0743; 0.6150 0.8933 0.8747; 0.6333 0.8928 0.6239; 0.6153 0.8939 0.3747; 0.6319 0.8956 0.1244; 0.6817 0.6573 0.8200; 0.5664 0.6595 0.5689; 0.6840 0.6605 0.3186; 0.5664 0.6601 0.0710; 0.6152 0.3930 0.8741; 0.6339 0.3933 0.6245; 0.6158 0.3944 0.3743; 0.6354 0.3932 0.1246; 0.6813 0.1581 0.8202; 0.5657 0.1589 0.5704; 0.6820 0.1602 0.3199; 0.5622 0.1609 0.0690; 0.3672 0.8548 0.8748; 0.3836 0.8558 0.6248; 0.3657 0.8561 0.3749; 0.3846 0.8574 0.1247; 0.4335 0.5898 0.8196; 0.3165 0.5902 0.5693; 0.4339 0.5908 0.3195; 0.3170 0.5893 0.0693; 0.3669 0.3564 0.8731; 0.3847 0.3553 0.6233; 0.3653 0.3567 0.3731; 0.3868 0.3578 0.1231; 0.4305 0.0912 0.8207; 0.3154 0.0901 0.5704; 0.4324 0.0908 0.3208; 0.3104 0.0912 0.0699; 0.1216 0.8850 0.8687; 0.1335 0.8941 0.6225; 0.1156 0.8942 0.3746; 0.1375 0.8893 0.1273; 0.1825 0.6544 0.8204; 0.0671 0.6594 0.5695; 0.1836 0.6595 0.3201; 0.0661 0.6581 0.0699; 0.1170 0.3908 0.8764; 0.1345 0.3930 0.6253; 0.1157 0.3967 0.3775; 0.1362 0.3898 0.1263; 0.1787 0.1547 0.8273; 0.0662 0.1617 0.5664; 0.1820 0.1614 0.3170", "F": "0.0657 0.1681 0.0735"}}, "run_times": ["one phase's search with PET-MAD, and its r²SCAN+rVV10 relaxations in our DFT code, 6 runs (96 atoms): 411 to 1,831 s each on 8 vCPUs (AMD EPYC).", "r²SCAN+rVV10 relaxations and responses to fields and strains, for 3 phases, in our DFT code (96 atoms): 2,510 s on 16 vCPUs (AMD EPYC).", "the phases relaxed again in r²SCAN, in our DFT code, with steps from PET-MAD (96 atoms): 179 s on 8 vCPUs (AMD EPYC).", "r²SCAN relaxations and responses to fields and strains, for 3 phases, in our DFT code (96 atoms): 1,318 s on 16 vCPUs (AMD EPYC).", "the phases relaxed again in PBEsol, in our DFT code, with steps from PET-MAD (96 atoms): 145 s on 8 vCPUs (AMD EPYC).", "PBEsol relaxations and responses to fields and strains, for 3 phases, in our DFT code (96 atoms): 1,497 s on 16 vCPUs (AMD EPYC).", "the phases relaxed again in LDA, in our DFT code, with steps from PET-MAD (96 atoms): 136 s on 8 vCPUs (AMD EPYC).", "LDA relaxations and responses to fields and strains, for 3 phases, in our DFT code (96 atoms): 1,321 s on 16 vCPUs (AMD EPYC).", "HSE06 relaxations and responses to fields and strains, for 3 phases, in our DFT code (96 atoms): 363 s on one H200."]}